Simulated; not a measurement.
{"formula": "ThSe2", "space_group": "Pnma", "property": "electric field gradients and quadrupole couplings", "method": {"name": "r²SCAN+rVV10", "program": "dft", "known_error": "In our tests on 74 crystals, 83 quadrupole couplings of various elements lay typically 10% from the measured ones, and within 25% four times in five, though small ones can be far off."}, "notes": ["The gradients are for atoms at rest. Vzz is the tensor's principal value of largest size. A coupling is the size of eQVzz/h, for the isotope's tabulated quadrupole moment Q (Stone, IAEA, INDC(NDS)-0833, 2021). A site's number counts its element's sites in the structure's order.", "Spin–orbit coupling is left out, which can move the gradients at and beside Th. In our tests it moved some heavy elements' by next to nothing, and Bi's in Bi₂Se₃ by over half.", "We haven't compared a gradient at Th with measurement, so the known error doesn't cover it.", "The remaining notes are on the crystal's structure and ground state.", "With spin–orbit coupling a gap in r²SCAN+rVV10 is usually too narrow, so it needn't be nearer the real one than the gap without."], "caution": "The crystal's structure or ground state is in some doubt; see the notes after the results.", "values": {"sites": {"Th": {"Vzz_1e21_V_per_m2": -18.9, "asymmetry": 0.45, "Vzz_axis": "at 19° to its shortest bond (to Se)", "isotope": "229Th", "quadrupole_coupling_size_MHz": 1421, "highest_NQR_line_MHz": 411}, "Se1": {"Vzz_1e21_V_per_m2": -5.35, "asymmetry": 0.13}, "Se2": {"Vzz_1e21_V_per_m2": 4.7, "asymmetry": 0.19}}}, "structure": {"cell": {"a": 7.599, "b": 4.428, "c": 9.077}, "sites": [["Th", "4c", 0.2518, 0.25, 0.1213], ["Se", "4c", 0.0289, 0.25, 0.8357], ["Se", "4c", 0.1405, 0.25, 0.4298]], "relaxed_in": "r²SCAN+rVV10", "starting_structure": "a measured one from the Crystallography Open Database"}, "ground_state": {"method": "r²SCAN+rVV10", "program": "dft", "energy_above_hull_meV_per_atom": 0, "magnetic_order": "none"}, "notes_on_the_results": {"notes": ["The remaining notes are on the crystal's structure and ground state.", "At its size, the gap in r²SCAN+rVV10 is typically 20 to 40% too narrow, by our tests, and can be under half the real one."]}, "run_times": {"this_property": ["r²SCAN+rVV10 single point with electric field gradients (12 atoms, 120 k-points): 29 s on 4 vCPUs (AMD EPYC)."]}}